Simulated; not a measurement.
{"formula": "Ba2YTaO6", "space_group": "Fm-3m", "property": "phonon spectrum", "method": {"name": "harmonic phonons by finite displacements in r²SCAN", "program": "Our DFT code for the forces and phonopy 4.13 for the interpolation, with our own scripts for the force constants and sums", "known_error": "In our tests of r²SCAN, 11 of 136 crystals with a measured structure had an imaginary mode, and in 7 crystals whose lowest mode was at 20i to 73i cm⁻¹, VASP's lay within 9 cm⁻¹ of it."}, "notes": ["The force constants are from frozen waves at 8 distinct wavevectors, on a superlattice that is at least 23 Å across.", "The LO–TO splitting is from Born charges and ε∞ found by perturbation theory in our DFT code with r²SCAN.", "The zone's boundary is listed only where a wave doubles the cell.", "The dispersion's lines are in the reciprocal axes of the conventional cell, and run from Γ up to the wave that doubles the primitive cell. At ζ = 0 the longitudinal modes have their shift for that direction.", "A negative frequency is an imaginary one.", "The values leave out spin–orbit coupling.", "The remaining notes are on the crystal's structure and ground state.", "In a wide-gap oxide of Ti, V, Nb, Ta, Mo or W, the gap in r²SCAN is typically 0 to 15% below the measured edge of absorption, by our tests."], "caution": "Some of these results are doubtful; see the notes after them.", "values": {"has_imaginary_modes": true, "most_imaginary_frequency_cm-1": -74, "most_imaginary_at": "Γ", "highest_frequency_cm-1": 826, "optical_frequencies_at_gamma_cm-1": [-74, -74, -74, 91, 91, 91, 94, 94, 94, 188, 188, 188, 205, 205, 205, 262, 262, 262, 379, 379, 379, 537, 537, 537, 579, 579, 826], "frequencies_at_zone_boundary_cm-1": {"X": [20, 74, 74, 75, 75, 75, 96, 96, 119, 131, 195, 195, 201, 201, 203, 208, 208, 225, 316, 316, 331, 331, 410, 415, 522, 526, 526, 586, 726, 806], "L": [74, 74, 77, 77, 79, 90, 99, 118, 118, 122, 122, 156, 163, 223, 223, 225, 228, 228, 286, 286, 352, 352, 388, 410, 545, 545, 575, 575, 739, 802]}, "dispersion_cm-1": {"(ζ, 0, 0)": {"ζ = 0": [-74, -74, -74, 0, 0, 0, 91, 91, 94, 94, 94, 123, 188, 188, 188, 205, 205, 256, 262, 262, 379, 379, 379, 380, 537, 537, 579, 579, 699, 826], "ζ = 1/2": [-50, 52, 52, 83, 83, 85, 98, 98, 101, 104, 104, 152, 202, 202, 208, 210, 215, 215, 279, 279, 363, 363, 396, 398, 532, 532, 561, 582, 716, 815], "ζ = 1": [20, 74, 74, 75, 75, 75, 96, 96, 119, 131, 195, 195, 201, 201, 203, 208, 208, 225, 316, 316, 331, 331, 410, 415, 522, 526, 526, 586, 726, 806]}, "(ζ, ζ, 0)": {"ζ = 0": [-74, -74, -74, 0, 0, 0, 91, 91, 94, 94, 94, 123, 188, 188, 188, 205, 205, 256, 262, 262, 379, 379, 379, 380, 537, 537, 579, 579, 699, 826], "ζ = 1/2": [66, 66, 75, 82, 84, 98, 98, 108, 112, 123, 123, 151, 179, 212, 219, 221, 226, 256, 272, 289, 340, 357, 402, 404, 528, 544, 572, 575, 732, 806], "ζ = 1": [20, 74, 74, 75, 75, 75, 96, 96, 119, 131, 195, 195, 201, 201, 203, 208, 208, 225, 316, 316, 331, 331, 410, 415, 522, 526, 526, 586, 726, 806]}, "(ζ, ζ, ζ)": {"ζ = 0": [-74, -74, -74, 0, 0, 0, 91, 91, 94, 94, 94, 123, 188, 188, 188, 205, 205, 256, 262, 262, 379, 379, 379, 380, 537, 537, 579, 579, 699, 826], "ζ = 1/4": [28, 52, 52, 64, 64, 82, 88, 88, 92, 106, 106, 122, 177, 207, 207, 229, 229, 246, 260, 260, 369, 369, 382, 397, 541, 541, 577, 577, 716, 817], "ζ = 1/2": [74, 74, 77, 77, 79, 90, 99, 118, 118, 122, 122, 156, 163, 223, 223, 225, 228, 228, 286, 286, 352, 352, 388, 410, 545, 545, 575, 575, 739, 802]}}, "density_of_states": {"bin_width_cm-1": 50, "percent_of_modes": [1, 22, 14, 7, 14, 7, 5, 5, 5, 0, 7, 6, 0, 0, 3, 0, 3], "percent_imaginary": 0.6}, "mean_frequency_cm-1": null, "zero_point_energy_meV_per_atom": null, "vibrational_entropy_J_per_K_mol_atoms": null, "isochoric_heat_capacity_J_per_K_mol_atoms": null}, "structure": {"cell": {"a": 8.458}, "sites": [["Ba", "8c", 0.25, 0.25, 0.25], ["Y", "4a", 0, 0, 0], ["Ta", "4b", 0.5, 0.5, 0.5], ["O", "24e", 0.2643, 0, 0]], "relaxed_in": "r²SCAN", "starting_structure": "a calculated one from the Materials Project"}, "ground_state": {"method": "r²SCAN", "program": "our DFT code", "energy_above_hull_meV_per_atom": 0, "magnetic_order": "none"}, "notes_on_the_results": {"notes": ["There are imaginary modes at 2 of the 8 wavevectors that were calculated. The lowest calculated mode is 74i cm⁻¹ at Γ. It has 100% of its kinetic energy on O. O moves furthest. So the crystal would distort at 0 K, unless zero-point motion prevents it. Heat can make such a structure stable, which harmonic phonons can't show.", "The optical frequencies at Γ are without the shift of the longitudinal modes, which takes none above the highest.", "The sums over the modes don't count as values, since they need every mode to be real. With every imaginary mode, which is 0.6% of all, taken as a real one of the same size, the sums over the zone give a mean frequency of 276 cm⁻¹, a zero-point energy of 51.3 meV per atom, and at 298 K an entropy of 27.4 and a heat capacity of 20.8 J/(K·mol of atoms). The lowest gap in the spectrum runs from 415 to 522 cm⁻¹."]}, "run_times": {"this_property": ["Our DFT code, r²SCAN single point, 13 runs: from 8 s (10 atoms, 4×4×4 k-mesh) to 24 s (20 atoms, 32 k-points) on 4 vCPUs (AMD EPYC), summing to 4.0 min.", "Our DFT code, r²SCAN single point, 25 runs (40 atoms, 16 k-points): 10 to 19 s each on 16 vCPUs (AMD EPYC), summing to 6.7 min.", "Our DFT code, r²SCAN DFPT permittivity and Born charges with their ground state (10 atoms, 4×4×4 k-mesh, further k-points of its own for the field's response): 17 s on 4 vCPUs (AMD EPYC).", "phonopy, phonon spectrum and thermal properties from given force constants (10 atoms): 2 s on 4 vCPUs (Intel Xeon).", "phonopy, phonon density of states from given force constants (10 atoms): 3 s on 4 vCPUs (Intel Xeon).", "phonopy, phonon dispersion from given force constants (10 atoms): 2 s on 4 vCPUs (Intel Xeon).", "Together these used 2.1 vCPU-hours."]}}